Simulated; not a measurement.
{"formula": "Ba4AcS5", "space_group": "I4/m", "property": "relaxed structure and formation energy", "method": {"name": "r²SCAN+rVV10", "program": "dft", "known_error": "On compounds with a large volume per atom in our tests, it missed measured formation enthalpies by 0.06 eV per atom and volumes by 1.7% on average."}, "notes": ["A learned potential took the relaxation's first steps, and DFT finished it. No distortion of lower symmetry was looked for, except any that an order of spins or orbitals brings, so the crystal may be unstable against one.", "The values with spin–orbit coupling rest on a further run, with no atom moved. All the others leave it out.", "The hull is built from a list of measured and predicted phases of these elements, in the same method. Most of those were relaxed by a learned potential and then loosely by DFT, which in a few left the potential's cell as it was.", "The states at the Fermi level are averaged over about 0.1 eV.", "A label such as S1 counts that element's sites, in the structure's order.", "The formation energy is relative to bcc Ba, fcc Ac and orthorhombic S₈.", "Our list of phases has no other structure of this formula, so none was compared.", "Actinium has no stable isotope, so this crystal is radioactive."], "structure": {"cell": {"a": 9.978, "c": 6.303}, "sites": [["Ba", "8h", 0.1986, 0.4026, 0], ["Ac", "2a", 0, 0, 0], ["S", "2b", 0, 0, 0.5], ["S", "8h", 0.0968, 0.7123, 0]], "relaxed_in": "r²SCAN+rVV10", "before_relaxation": {"source": "a calculated one from the Alexandria database", "space_group": "I4/m", "cell": {"a": 10.065, "c": 6.359}, "sites": [["Ba", "8h", 0.1989, 0.4024, 0], ["Ac", "2a", 0, 0, 0], ["S", "2b", 0, 0, 0.5], ["S", "8h", 0.0959, 0.7137, 0]]}}, "values": {"formation_energy_eV_per_atom": -2.427, "energy_above_hull_meV_per_atom": 6, "cohesive_energy_eV_per_atom": 5.24, "band_gap_eV": 0.0, "states_at_fermi_level_per_eV_per_atom": 0.25, "unenhanced_sommerfeld_coefficient_mJ_per_K2_per_mol_of_atoms": 0.58, "density_g_per_cm3": 4.96, "volume_Å3_per_atom": 31.38, "magnetic_order": "none", "formation_energy_with_spin_orbit_eV_per_atom": -2.426, "band_gap_with_spin_orbit_eV": 0.0, "states_at_fermi_level_with_spin_orbit_per_eV_per_atom": 0.25, "dimensions_of_bonding": 3, "is_polar": false, "nearest_neighbours_Å": {"Ac–S": 3.03, "Ba–S": 3.15}, "neighbours": {"Ba": "6 S at 3.15 to 3.25 Å [BaS₆ octahedron, angles 85 to 93°]", "Ac": "6 S (4 at 3.03 and 2 at 3.15 Å) [AcS₆ octahedron]", "S1": "2 Ac at 3.15 Å and 4 Ba at 3.16 Å", "S2": "1 Ac at 3.03 Å and 5 Ba at 3.15 to 3.25 Å"}, "lowest_mixture_of_other_formulas": [{"formula": "Ba5AcS6", "space_group": "C2/m", "share_of_atoms": 0.933, "formation_energy_eV_per_atom": -2.437, "structure_is_from": "Alexandria"}, {"formula": "BaAc2S3", "space_group": "P-3m1", "share_of_atoms": 0.067, "formation_energy_eV_per_atom": -2.376, "structure_is_by_analogy": true}], "energy_above_that_mixture_meV_per_atom": 6}, "notes_on_the_results": {"notes": ["Through its 6 S, Ba shares edges with 9 Ba and 3 Ac, and corners with 5 Ba (Ba–S–Ba 175 to 180°) and 1 Ac. Through its 6 S, Ac shares edges with 12 Ba, and corners with 4 Ba and 2 Ac (Ac–S–Ac 180°).", "No moments survive from a start with parallel spins."]}, "run_times": {"relaxation_and_ground_state": ["The learned potential PET-MAD, first guess at the structure, which DFT may not use (10 atoms): 14 s on 4 vCPUs (AMD EPYC).", "r²SCAN+rVV10 single point, 2 runs (10 atoms): 18 s (108 k-points, light settings) and 81 s (32 k-points, spin-polarised) on 4 vCPUs (Intel Xeon).", "r²SCAN+rVV10 single point, 2 runs (10 atoms): 12 s (108 k-points, spin-polarised, light settings) and 19 s (320 k-points) on 16 vCPUs (Intel Xeon).", "r²SCAN+rVV10 relaxation (10 atoms, 160 k-points, 4 steps): 35 s on 16 vCPUs (Intel Xeon).", "r²SCAN+rVV10 single point with band energies (10 atoms, 160 k-points, bands at 112 k-points): 26 s on 16 vCPUs (Intel Xeon).", "r²SCAN+rVV10 single point with density of states (10 atoms, 81 k-points, 648-point k-mesh for the density of states): 17 s on 16 vCPUs (Intel Xeon).", "r²SCAN+rVV10+SOC single point with density of states (10 atoms, 81 k-points, 648-point k-mesh for the density of states): 1.9 min on 16 vCPUs (Intel Xeon).", "Together these used 67 vCPU-minutes."]}}